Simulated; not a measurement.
{"formula": "LaPt4Sn12", "space_group": "Im-3", "property": "optical response and colour of a metal", "method": {"name": "r²SCAN", "program": "dft", "known_error": "In our tests on 21 metals, its reflectance near 633 nm missed the measured one by 4 percentage points in the median, but by 19 to 28 in copper, TiN and AuAl₂, and in an earlier test by 38 in VN."}, "notes": ["The spectrum is that of independent particles, without local fields or spin–orbit coupling. The free electrons' damping isn't calculated, but taken as 0.1 eV. The transitions between bands are smeared by 0.1 eV, and their lifetimes, which would smooth peaks and dips, are left out.", "A reflectance is a flat surface's at normal incidence, and the colour is that of its mirror reflection in daylight. They and ε are means over polarisations. The film is free-standing and has that mean ε, and the sunlight is AM1.5G. The sphere is far smaller than the wavelength, and a value for a range is a mean over photon energy. The dip is the lowest clear local minimum from 390 to 750 nm, and its place is only rough.", "r²SCAN misplaces the f levels of La, so the transitions from or to them are unreliable.", "The lowest plasmon is taken as the first energy at which ε₁ rises through zero with an ε₂ under 2, or under 5 if that zero is sharp. The strongest peak of energy loss can lie far higher. Over 8 eV ε₁ often grazes zero, so the plasmon can be many eV wide, and another zero could have counted. Its energy hasn't been tested against measurement.", "The remaining notes are on the crystal's structure and ground state.", "r²SCAN puts grey tin, the reference for Sn, about 0.1 eV per atom too far below white tin, the metal (against the real difference in Mehl et al., arXiv:2010.07168). So a metal's formation energy can be about 0.1 eV too high for each Sn atom, as our fit to measured intermetallics also finds, with a wide scatter. That changes its energy above the hull only where elemental Sn is a competing phase."], "values": {"unscreened_plasma_energy_of_free_electrons_eV": 3.36, "lowest_plasmon_eV": 14.29, "interband_onset_eV": null, "reflectance_percent": {"450 nm": 61, "550 nm": 59, "633 nm": 54, "650 nm": 54}, "permittivity_at_633_nm": {"ε1": 3.7, "ε2": 24}, "dip_in_reflectance": {"wavelength_nm": 670, "reflectance_percent": 54}, "interband_ε2": {"0.5 eV": 113, "0.75 eV": 74, "1 eV": 39, "1.25 eV": 23, "1.5 eV": 24, "2 eV": 25, "3 eV": 16, "5 eV": 6.5}, "colour_CIELAB": {"L*": 81, "a*": -3, "b*": -2, "C*": 4}, "sunlight_absorbed_by_an_opaque_piece_percent": 37, "daylight_through_a_10_nm_film_percent": 16, "absorption_of_a_small_sphere_in_water_um2_per_um3": {"400 to 700 nm": 12, "700 to 1350 nm": 5.3}, "mean_interband_ε2_from_800_to_2500_nm": 49}, "structure": {"cell": {"a": 9.454}, "sites": [["La", "2a", 0, 0, 0], ["Pt", "8c", 0.25, 0.25, 0.25], ["Sn", "24g", 0, 0.1583, 0.3449]], "relaxed_in": "r²SCAN", "starting_structure": "a calculated one from the Alexandria database"}, "ground_state": {"method": "r²SCAN", "program": "dft", "energy_above_hull_meV_per_atom": 8, "magnetic_order": "none"}, "notes_on_the_results": {"notes": ["The mean ε₁ first rises through zero at 1.72 eV, but with an ε₂ of 22 that is too damped to count as a plasmon. The lowest zero that is sharp, or has little loss, is the plasmon at 14.29 eV.", "Up to 8 eV, the mean ε₂ of the transitions between bands has a local peak of 27 at 2.2 eV. It is already over 1 at 0.3 eV, the lowest energy that is looked at, so no onset is given. A clear window, in which it stays under 1 just above the plasmon, is looked for only where the plasmon lies under 5 eV.", "The absorption of a small sphere of it in water has no strong, clear peak between 0.5 and 5 eV, but rises to 78 μm² per μm³ by 5 eV. The sphere's plasmon needs ε₁ near −3.5 and a small ε₂."]}, "run_times": {"this_property": ["r²SCAN single point with independent-particle optics (17 atoms, 6×6×6 k-mesh, 277 bands, k·p interpolation between the k-points): 2.8 min on 4 vCPUs (Intel Xeon)."]}}